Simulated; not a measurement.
{"formula": "KZn4(BO3)3", "space_group": "P2/c", "property": "orbital make-up of the electronic states", "method": {"name": "r²SCAN, with Löwdin's projections of the states", "program": "our DFT code", "known_error": "In our tests on 61 crystals, our DFT code and VASP agreed within 0.05 eV on a centre and 1 point on a share nine times in ten, but another choice of orbitals often changes a share by 10 to 60% of itself, and typically moves a centre by 0.1 eV, or by 0.3 for an early metal's d and 0.7 for a metal's p."}, "notes": ["Our DFT code projects the states on free atoms' orbitals, made orthogonal by Löwdin's method, and our own script averages over energy, so counts and shares are approximate.", "A shell's centre is the mean energy of the middle 80% of its filled states, over all its element's atoms, and its marks are the means around their 10% and 90% points. Its count includes its share of the bonds, so a formally empty shell has one too.", "What a shell has below the lowest energy that is counted, as in the 2s bands of N, O and F, is left out, so its count can be short.", "In our tests against measurement (in arXiv:1505.05245 and arXiv:2007.11150), r²SCAN put the d states of Zn and Cd 1.6 to 3.2 eV too high.", "Energies are from the valence-band top, and states are counted down to −12 eV, or −17 for K 3p and Zn 3d. A shell may have gaps between its marks, so its centre is a mean and needn't be a level. Weight in a distant band can pull a mark far out, and the centre too.", "The shares of the highest filled and the lowest empty state are means over any states that are degenerate with them. Those within 0.3 eV can differ, since a flatter band nearby can outweigh that state.", "The remaining notes are on the crystal's structure and ground state.", "The gap in r²SCAN is typically 20 to 30% too narrow, by our tests."], "caution": "Some of these results are doubtful; see the notes after them.", "structure": {"cell": {"a": 6.891, "b": 4.99, "c": 12.508, "beta": 92.81}, "sites": [["K", "2e", 0, 0.2012, 0.25], ["Zn", "4g", 0.208, 0.337, 0.5601], ["Zn", "4g", 0.4881, 0.1515, 0.1231], ["B", "2f", 0.5, 0.6557, 0.25], ["B", "4g", 0.1868, 0.1507, 0.9502], ["O", "2f", 0.5, 0.3793, 0.25], ["O", "4g", 0.039, 0.2497, 0.8882], ["O", "4g", 0.2576, 0.1091, 0.4337], ["O", "4g", 0.2742, 0.2943, 0.0347], ["O", "4g", 0.4072, 0.2066, 0.6674]], "relaxed_in": "r²SCAN", "starting_structure": "a measured one from the Crystallography Open Database"}, "values": {"filled_shells": {"K 3p": {"electrons_per_atom": 6.0, "centre_eV": -11.94, "lower_mark_eV": -12.1, "upper_mark_eV": -11.9}, "Zn 3d": {"electrons_per_atom": 9.9, "centre_eV": -4.37, "lower_mark_eV": -5.9, "upper_mark_eV": -2.2}, "B 2p": {"electrons_per_atom": 1.0, "centre_eV": -4.74, "lower_mark_eV": -6.5, "upper_mark_eV": -2.3}, "O 2p": {"electrons_per_atom": 5.2, "centre_eV": -3.28, "lower_mark_eV": -6.7, "upper_mark_eV": -0.7}}, "shares_within_0.3_eV_of_the_valence_band_top_percent": {"O 2p": 86, "Zn 3d": 12, "the rest": 2}, "shares_within_0.3_eV_of_the_conduction_band_bottom_percent": {"O 2p": 5, "the rest": 94}, "shares_of_the_highest_filled_state_percent": {"O 2p": 87, "Zn 3d": 11, "the rest": 1}, "shares_of_the_lowest_empty_state_percent": {"O 2p": 3, "the rest": 96}}, "ground_state": {"method": "r²SCAN", "program": "our DFT code", "energy_above_hull_meV_per_atom": 14, "magnetic_order": "none"}, "notes_on_the_results": {"notes": ["The highest energy at which K 3p holds most of the states is −11.86 eV, and the next band begins 4.30 eV above that.", "The rest of the states lies in shells that aren't named, such as most elements' outer s, or in no orbital, as between the atoms. At the conduction-band bottom it is so large that the named shells are a poor description. Most metals' empty p shells aren't projected on, so their neighbours' counts and shares take in part of that weight."]}, "run_times": {"this_property": ["Our DFT code, r²SCAN single point with density of states (34 atoms, 60 k-points, 440-point k-mesh for the density of states): 59 s on 16 vCPUs (AMD EPYC)."]}}